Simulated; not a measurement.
{"formula": "KTlAgCl3", "space_group": "P2_1/m", "property": "spin–orbit splittings at the band edges", "method": {"name": "r²SCAN with spin–orbit coupling", "program": "dft", "known_error": "In our tests on 11 semiconductors with no atom heavier than tellurium, r²SCAN's split-off energies were typically 5% under the measured ones (in Carrier and Wei, arXiv:cond-mat/0403409), while its gaps are usually too narrow, and its spin splittings have had only one test against measurement (Sakano et al., arXiv:1205.3005)."}, "notes": ["The bands, and so the gap, were made self-consistent with spin–orbit coupling, with no atom moved.", "The crystal has an inversion, which with time reversal keeps every level twofold, so no band's spins are split.", "Coordinates of k are in the reciprocal axes of the conventional cell.", "The remaining notes are on the crystal's structure and ground state.", "r²SCAN+rVV10 puts Cu's and Ag's filled d levels too high, so such a compound's gap is typically 1 to 2 eV too narrow, and can close."], "values": {"r²SCAN_gap_without_the_coupling_eV": 2.84, "r²SCAN_gap_with_the_coupling_eV": 2.78, "valence_top_at": "near k = (0.29, 0, 0.46)", "conduction_bottom_at": "zone-boundary point k = (0.5, 0, −0.5)", "valence_spin_splitting_meV": 0, "valence_spin_splitting_coefficient_α_eV_Å": 0, "conduction_spin_splitting_meV": 0, "conduction_spin_splitting_coefficient_α_eV_Å": 0}, "structure": {"cell": {"a": 8.988, "b": 4.278, "c": 9.317, "beta": 95.26}, "sites": [["K", "2e", 0.1361, 0.25, 0.1739], ["Tl", "2e", 0.6603, 0.25, 0.2047], ["Ag", "2e", 0.5713, 0.25, 0.5958], ["Cl", "2e", 0.1087, 0.25, 0.8443], ["Cl", "2e", 0.2892, 0.25, 0.491], ["Cl", "2e", 0.6202, 0.25, 0.8689]], "relaxed_in": "r²SCAN+rVV10", "starting_structure": "a calculated one from the Alexandria database"}, "ground_state": {"method": "r²SCAN+rVV10", "program": "dft", "energy_above_hull_meV_per_atom": 49, "magnetic_order": "none"}, "notes_on_the_results": {"notes": ["Without the coupling, neither edge is a threefold level that lies clear of the other bands, so no split-off energy is given."]}, "run_times": {"this_property": ["r²SCAN single point, 2 runs (12 atoms): 10 s (24 k-points) and 26 s (108 k-points) on 4 vCPUs (Intel Xeon).", "r²SCAN single point with band energies (12 atoms, 24 k-points, bands at 86 k-points): 16 s on 16 vCPUs (Intel Xeon).", "r²SCAN single point with band energies, 2 runs (12 atoms, 24 k-points): 24 s (bands at 46 k-points) and 30 s (bands at 26 k-points) on 4 vCPUs (Intel Xeon).", "r²SCAN+SOC single point with band energies (12 atoms, 24 k-points, with a search for the band edges over many further k-points): 22 s on 16 vCPUs (Intel Xeon).", "Together these used 16 vCPU-minutes."]}}